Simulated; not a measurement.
{"formula": "InSb4Te7", "space_group": "P-3m1", "property": "plasma frequency and Fermi velocity", "method": {"name": "r²SCAN+rVV10", "program": "The DFT code and BoltzTraP2 26.3.1", "known_error": "In our tests on 28 metals, its plasma frequencies missed the measured ones by 13% in the median and were mostly too high, most of all in the magnets Fe and FeSn, at 1.7 and 2.6 times the measured."}, "notes": ["BoltzTraP2 interpolated the bands from 423 irreducible k-points. The sums over the Fermi surface are at 300 K, without spin–orbit coupling. The plasma frequency is Drude's, unscreened. All electrons are taken to have one mean free path λ, which isn't calculated. Correlations that make electrons heavier are left out."], "values": {"plasma_frequency_eV": 1.44, "rms_fermi_velocity_1e5_m_per_s": 3.14, "resistivity_times_mean_free_path_1e-16_ohm_m2": 78.2, "lowest_plasma_frequency_eV": 0.87, "highest_plasma_frequency_eV": 1.66, "resistivity_times_mean_free_path_along_best_axis_1e-16_ohm_m2": 61.0, "resistivity_times_mean_free_path_along_worst_axis_1e-16_ohm_m2": 178}, "structure": {"cell": {"a": 4.285, "c": 24.292}, "sites": [["In", "1a", 0, 0, 0], ["Sb", "2d", "1/3", "2/3", 0.1569], ["Sb", "2d", "1/3", "2/3", 0.4185], ["Te", "1b", 0, 0, 0.5], ["Te", "2c", 0, 0, 0.2271], ["Te", "2d", "1/3", "2/3", 0.6515], ["Te", "2d", "1/3", "2/3", 0.925]], "relaxed_in": "r²SCAN+rVV10", "starting_structure": "a calculated one from the Alexandria database"}, "ground_state": {"method": "r²SCAN+rVV10", "program": "dft", "energy_above_hull_meV_per_atom": 19, "magnetic_order": "none"}, "notes_on_the_results": {"notes": ["The plasma frequency is 1.66 eV in the ab plane and 0.87 along c, with a root mean square of 1.44.", "The resistivity times λ is 61.0 × 10⁻¹⁶ Ω m² in the ab plane and 178 along c, with a harmonic mean of 78.2."]}, "run_times": {"this_property": ["r²SCAN+rVV10 single point with band energies, 7 runs (12 atoms, 144 k-points): from 9 s (bands at 32 k-points) to 40 s (bands at 423 k-points) on 16 vCPUs, summing to 3.0 min.", "BoltzTraP2, band interpolation and Boltzmann transport, 4 runs (12 atoms): from 2 s (4 bands, 32 irreducible k-points) to 2 s (3 bands, 423 irreducible k-points) on 4 vCPUs (AMD EPYC), summing to 8 s.", "Together these used 49 vCPU-minutes."]}}